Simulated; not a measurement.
{"step": "the O vacancy + H₂ → 2 H on its cations", "site": "a vacancy of O", "place": "3.2 Å into the amorphous InGaZnO₄ from interface 1, amorphous InGaZnO₄ under amorphous SiO₂", "stack": "amorphous SiO₂ on amorphous InGaZnO₄ (model 2)", "series": ["the reactions of one O vacancy (at O131, a vacancy of O) in a stack of amorphous SiO₂ on amorphous InGaZnO₄ (model 2), by the reagent", "the step the O vacancy + H₂ → 2 H on its cations, at the O vacancy of amorphous InGaZnO₄ in a stack of amorphous SiO₂ on amorphous InGaZnO₄ (model 2), by its depth at interface 1, amorphous InGaZnO₄ under amorphous SiO₂"], "model": "The clean cell has 245 atoms and is 11.0 × 11.0 Å in the plane. It repeats 14 Å of amorphous InGaZnO₄ and 13 Å of amorphous SiO₂, with no vacuum. The periodic stack has 14 Å of amorphous InGaZnO₄ and 13 Å of amorphous SiO₂, with two abrupt interfaces and no hydrogen. Both glasses were melted and quenched together, with walls to keep their cations from mixing, on the learned potential NEP89, and then annealed on the learned potential PET-MAD, while a restraint kept the layers from polarising along the normal. This one was chosen from 8 that r²SCAN relaxed, by their energies, gaps, built-in fields and odd coordinations. r²SCAN aged it by keeping whichever of 280 local disturbances lowered it, and relaxed its atoms and its period at a fixed area. It is one model of many possible local structures.", "method": "Plane-wave PAW DFT in our DFT code, with waves that fade out about a cutoff of 510 eV and end at 561, the one k-point (¼, ¼, ¼) and 0.01 eV of Gaussian smearing. A model of springs sketched routes for this step, with its possible partners and the sides from which they meet. PET-MAD and another learned potential followed those, and proposed 2 routes. The meta-GGA r²SCAN took a single point at each one's top, and relaxed the ends of each, with all atoms free in a fixed lattice. It ran a climbing-image nudged elastic band of five inner images on 1 of them. The screened hybrid HSE06 then relaxed that route's ends and band again. The values in the double range-separated hybrid HISS are single points on HSE06's structures. The values in r²SCAN+rVV10 and the GGA RPBE are single points on r²SCAN's structures. The periodic images of each stage's fitted dipole are removed by this study's own model of layered dielectrics. Every functional's start, top and end were solved with a search for lower electronic states. This is one step at one site of one model, and another mechanism can be lower. The energies have no vibrations, tunnelling or temperature.", "known_errors": "Against 10 measured activation energies of H₂'s reaction with dangling bonds and of the H's loss, with zero-point terms, HSE06 was 0.35 eV off on average (16% of their size). That missed our marks, but beat predicting no change between like cases. The others' mean misses were: HISS 0.36 eV (17%), r²SCAN 0.39 eV (18%). At the Si and Ge of a channel, its barriers counted from H₂ in the gas were on average 0.33 eV too low (21%), and its energies to free an H atom 0.48 eV too high (18%). Some of the measured barriers count from H₂ dissolved in the oxide, which could move that first error by 0.1 eV (6%) either way. Those are all in Si, SiGe, SiC or SiO₂, and no other material's, passivant's or step's energy was checked. In 162 cases drawn at random, a wider search from another seed found a top over 0.1 eV lower in r²SCAN for 11, by up to 1.05 eV (65% of its barrier). In 124 cases, VASP's r²SCAN barrier on the same structures differed by 0.01 eV on average (0.9%). A site alone was relaxed once from the clean stack's structure, with no search for lower forms. ", "notes": ["In r²SCAN another route's start, with the reactants placed otherwise, lies 0.20 eV under this one's, so the barrier from there is that much higher."], "conventions": "The reaction energy is the end's less the start's. Each is this route's own local minimum, with the reactants or the products side by side, and their lowest form can lie well under it. Atoms keep their numbers in the clean stack, but for added ones and the site's own H, which follow those, and z runs across the layers. Each near atom is given in one periodic image, so a bond may cross the cell's edge. An IAO charge is an atom's charge in our DFT code's intrinsic atomic orbitals.", "bonds_in_HSE06": {"broken": ["Ga6–O106", "Ga20–Zn56", "H246–H247"], "formed": ["Ga6–H246", "Ga20–H247", "Zn56–H247"]}, "barrier_eV": {"HSE06": 0.69, "HISS": 0.73}, "reverse_barrier_eV": {"HSE06": 1.33, "HISS": 1.62}, "reaction_energy_eV": {"HSE06": -0.64, "HISS": -0.89}, "agreement_of_the_functionals": {"spread_of_the_barrier": "0.09 eV, or 13% of HSE06's barrier", "all_give_the_reaction_energy_one_sign": true}, "paths": {"HSE06": {"distance_along_it_angstrom": [0.0, 0.91, 1.9, 2.8, 3.39, 4.01, 4.62], "uncorrected_energy_eV": [0.0, 0.05, 0.17, 0.69, -0.03, -0.54, -0.64], "lengths_angstrom": {"Ga6–O106": [2.01, 2.0, 2.04, 2.5, 2.69, 3.02, 3.25], "Ga6–H246": [3.52, 2.96, 2.3, 1.74, 1.59, 1.58, 1.58], "Ga20–Zn56": [2.52, 2.52, 2.54, 2.68, 2.86, 3.11, 3.2], "Ga20–H247": [3.12, 2.72, 2.42, 1.97, 1.66, 1.6, 1.6], "Zn56–H246": [2.45, 2.72, 2.96, 2.8, 2.96, 3.08, 3.0], "Zn56–H247": [2.41, 2.39, 2.31, 2.03, 1.81, 1.78, 1.79], "H246–H247": [0.74, 0.75, 0.76, 0.98, 1.61, 2.03, 2.14]}}}, "rates": {"about": "Estimates as (kT/h) exp(−barrier/kT), with any zero-point term above, and with no entropy or tunnelling. They are for atoms that already lie as at that end, so the supply of a reactant isn't in them. A barrier under 0.15 eV has none, nor has a path with no top between its ends, or an end that is held or that lies over a dip. The isotope ratio is from the harmonic partition functions of the modes above. An error of 0.1 eV is a factor of 18 at 125 °C, and of 6 at 400 °C.", "forward at 125 °C": {"log10_per_second": {"HSE06": 5.0, "HISS": 4.5}, "spread_in_decades": 1.1, "rate_over_that_with_D_for_every_moving_H": 3.3}, "forward at 400 °C": {"log10_per_second": {"HSE06": 8.5, "HISS": 8.2}, "spread_in_decades": 0.6, "rate_over_that_with_D_for_every_moving_H": 2.5}, "reverse at 125 °C": {"log10_per_second": {"HSE06": -2.8, "HISS": -6.5}, "spread_in_decades": 9.2, "rate_over_that_with_D_for_every_moving_H": 2.3}, "reverse at 400 °C": {"log10_per_second": {"HSE06": 3.8, "HISS": 1.7}, "spread_in_decades": 5.4, "rate_over_that_with_D_for_every_moving_H": 1.8}}, "electrons_in_HSE06": {"gap of amorphous InGaZnO₄, eV": 2.62, "start": {"iao_charges": {"H246": 0.02, "H247": 0.01, "Ga20": 0.39, "Ga6": 1.05, "Zn56": 1.32}, "localised orbitals over the valence edge of amorphous InGaZnO₄": [{"eV": 1.37, "spin": "both", "filling": 1.0, "largest_shares": {"Ga20": 0.26, "Zn56": 0.21, "O221": 0.07, "O86": 0.07}}]}, "top": {"iao_charges": {"H246": -0.14, "H247": -0.02, "Ga20": 0.55, "Ga6": 0.96, "Zn56": 1.41}, "localised orbitals over the valence edge of amorphous InGaZnO₄": [{"eV": 1.52, "spin": "both", "filling": 1.0, "largest_shares": {"H246": 0.17, "Ga20": 0.15, "H247": 0.14, "Zn56": 0.11}}]}, "end": {"iao_charges": {"H246": -0.21, "H247": -0.3, "Ga20": 0.91, "Ga6": 0.83, "Zn56": 1.52}}}, "ends_in_HSE06": {"start": [{"atom": "H246", "bonds_angstrom": {"H247": 0.745}}, {"atom": "H247", "bonds_angstrom": {"H246": 0.745}}, {"atom": "Ga20", "bonds_angstrom": {"O221": 1.88, "O111": 1.881, "O75": 1.899, "Zn56": 2.518}, "bond_angles_degrees": [94.9, 95.3, 104.7, 105.3, 108.3, 138.9]}, {"atom": "Ga6", "bonds_angstrom": {"O126": 1.766, "O120": 1.839, "O113": 1.872, "O106": 2.007}, "bond_angles_degrees": [88.0, 92.2, 104.2, 105.0, 125.4, 146.4]}, {"atom": "Zn56", "bonds_angstrom": {"O76": 1.921, "O233": 2.145, "Ga20": 2.518}, "bond_angles_degrees": [93.9, 94.1, 164.6]}], "end": [{"atom": "H246", "bonds_angstrom": {"Ga6": 1.582}}, {"atom": "H247", "bonds_angstrom": {"Ga20": 1.601, "Zn56": 1.79}, "bond_angles_degrees": [141.0]}, {"atom": "Ga20", "bonds_angstrom": {"H247": 1.601, "O111": 1.81, "O75": 1.818, "O221": 1.822}, "bond_angles_degrees": [96.7, 101.8, 106.2, 111.1, 119.3, 120.4]}, {"atom": "Ga6", "bonds_angstrom": {"H246": 1.582, "O126": 1.815, "O120": 1.869, "O113": 1.897}, "bond_angles_degrees": [84.6, 98.0, 99.8, 109.0, 133.1, 136.4]}, {"atom": "Zn56", "bonds_angstrom": {"H247": 1.79, "O76": 1.877, "O233": 2.052, "O86": 2.099}, "bond_angles_degrees": [80.2, 86.9, 103.4, 121.6, 127.5, 131.3]}]}, "near_atoms_in_HSE06_angstrom": {"start": {"H247": [0.34, 1.2, -0.37], "H246": [-0.05, 1.83, -0.39], "Ga20": [-0.77, -1.7, -0.1], "Zn56": [-1.43, 0.43, 1.07], "Ga6": [2.48, -0.06, 1.15], "O111": [0.16, -2.24, -1.64], "O126": [2.38, -1.47, 0.08], "Zn59": [-1.47, 0.58, -2.44], "O120": [1.71, -0.61, 2.73], "O86": [-2.79, 0.4, -0.9], "Zn48": [1.91, -1.41, -1.88], "O113": [1.86, 1.66, 1.52], "O221": [-0.39, -2.92, 1.28], "O76": [-1.45, 2.19, 1.85], "O89": [1.47, 0.22, -2.91], "O119": [-0.33, 2.16, -2.79], "In36": [-0.2, -1.79, 2.95], "O233": [-1.94, -0.55, 2.91], "Ga15": [1.6, 2.06, -2.48], "O202": [2.86, 1.79, -1.02], "O75": [-2.41, -2.51, -0.59], "Zn58": [0.13, 3.09, 2.33], "O77": [-2.03, 3.17, -0.65], "Ga17": [2.42, 3.05, 0.34], "Ga5": [-3.7, -1.31, -1.08], "O191": [1.22, 3.73, -1.37], "Ga11": [-0.69, 3.88, -1.69], "In28": [2.1, 1.19, 3.62], "Ga19": [4.32, 0.66, -1.01], "O106": [4.37, 0.58, 0.93], "Si157": [-3.15, 0.11, 3.76], "O186": [-4.26, 0.7, 2.67], "Zn52": [-2.45, -4.42, -0.83]}, "top, those over 0.1 Å from the start": {"H247": [0.0, 0.0, 0.0], "H246": [0.79, 0.5, -0.29], "Ga20": [-0.86, -1.77, -0.15], "Zn56": [-1.65, 0.49, 1.08], "Ga6": [2.02, 0.09, 0.88], "O120": [1.36, -0.46, 2.53], "O113": [1.9, 1.84, 1.54], "Ga17": [2.45, 3.17, 0.29], "O106": [4.44, 0.71, 0.92]}, "end, those over 0.1 Å from the start": {"H247": [-0.8, -0.61, 0.49], "H246": [0.56, 0.72, -0.49], "Ga20": [-0.81, -2.05, -0.21], "Zn56": [-1.92, 0.61, 1.19], "Ga6": [1.46, 0.15, 0.68], "O126": [2.36, -1.31, 0.08], "O120": [1.09, -0.4, 2.42], "O86": [-2.76, 0.4, -0.72], "O113": [1.92, 1.81, 1.48], "O221": [-0.5, -3.02, 1.3], "O76": [-1.48, 2.29, 1.9], "In36": [-0.33, -1.87, 2.98], "O233": [-2.02, -0.6, 2.85], "O202": [2.97, 1.89, -1.07], "O75": [-2.5, -2.56, -0.64], "Zn58": [0.21, 3.03, 2.28], "Ga17": [2.47, 3.16, 0.28], "In28": [2.15, 1.07, 3.43], "Ga19": [4.38, 0.7, -0.92], "O106": [4.64, 0.8, 0.91]}}, "run_times": ["r²SCAN relaxation in our DFT code (245 atoms): 64 s on 16 vCPUs (AMD EPYC).", "r²SCAN single point with a search for lower states in our DFT code, 5 runs (244 to 246 atoms): 119 to 225 s each on 16 vCPUs (AMD EPYC, Intel Xeon).", "sketches of the reaction's routes from a model of springs: 5 s on 2 vCPUs (AMD EPYC).", "searches for saddles and their ends with a learned potential, and not DFT (246 atoms): 30 s on one shared H100.", "r²SCAN single point in our DFT code, 2 runs (246 atoms): 58 to 61 s each on 16 vCPUs (AMD EPYC).", "r²SCAN relaxation of a reaction's end in our DFT code, 5 runs (244 to 246 atoms): 126 to 247 s each on 16 vCPUs (AMD EPYC, Intel Xeon).", "search of the reaction's routes with the learned potential PET-MAD (246 atoms): 1,028 s on 16 vCPUs (AMD EPYC).", "r²SCAN elastic band in our DFT code (246 atoms): 1,371 s on 16 vCPUs (AMD EPYC).", "HSE06 relaxation in our DFT code (245 atoms): 499 s on 16 vCPUs (AMD EPYC).", "HSE06 single point with a search for lower states in our DFT code, 4 runs (244 to 246 atoms): 33 to 39 s each on one H200.", "HSE06 relaxation of a reaction's end in our DFT code, 3 runs (244 to 246 atoms): 20 to 21 s each on one H200.", "HSE06 elastic band in our DFT code (246 atoms): 101 s on one H100.", "HSE06 single point with a search for lower states in our DFT code (246 atoms): 38 s on one H100.", "HISS single point with a search for lower states in our DFT code, 3 runs (244 to 246 atoms): 55 to 61 s each on one H100.", "HISS single point with a search for lower states in our DFT code, 2 runs (245 to 246 atoms): 61 to 63 s each on one H200.", "RPBE single point with a search for lower states in our DFT code, 5 runs (244 to 246 atoms): 85 to 152 s each on 16 vCPUs (AMD EPYC).", "r²SCAN+rVV10 single point with a search for lower states in our DFT code, 5 runs (244 to 246 atoms): 109 to 210 s each on 16 vCPUs (AMD EPYC).", "r²SCAN displacements of hydrogen in our DFT code, 3 runs (246 atoms): 338 to 420 s each on 16 vCPUs (AMD EPYC)."]}